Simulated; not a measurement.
{"formula": "YMn3Al4O12", "space_group": "Im-3", "property": "band gap", "method": {"name": "HSE06, without phonons or spin–orbit coupling", "program": "dft", "known_error": "In our tests on 44 magnetic insulators of 3d metals, HSE06 missed the measured gap, mostly an edge of absorption, by 0.7 eV on average, and was usually too wide."}, "notes": ["Whether the gap is direct is judged in the zone of the magnetic cell, which is twice as large as the crystal's primitive cell and folds its bands.", "Excitations within a partly filled d shell can absorb light far below this gap.", "The remaining notes are on the crystal's structure and ground state.", "r²SCAN+U can choose the wrong magnetic order, or give one to a crystal that really has none."], "structure": {"cell": {"a": 7.174}, "sites": [["Y", "2a", 0, 0, 0], ["Mn", "6b", 0, 0.5, 0.5], ["Al", "8c", 0.25, 0.25, 0.25], ["O", "24g", 0, 0.181, 0.3021]], "relaxed_in": "r²SCAN+U (U = 1.7 eV on Mn)", "starting_structure": "a calculated one from the Open Quantum Materials Database"}, "values": {"band_gap_eV": 4.41, "gap_type": "direct", "least_direct_gap_eV": 4.41, "sizes_of_the_largest_moments_within_atomic_spheres_μB": {"Mn": 3.36}}, "ground_state": {"method": "r²SCAN+U", "program": "dft", "energy_above_hull_meV_per_atom": 2, "band_gap_eV": 2.98, "magnetic_order": "antiferromagnetic"}, "run_times": {"this_property": ["HSE06 single point with band energies (40 atoms, 3×3×3 k-mesh, bands at 3 k-points, spin-polarised): 5.2 min on 16 vCPUs (Intel Xeon)."]}}